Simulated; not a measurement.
{"formula": "RaInSb", "space_group": "Pnma", "property": "electric field gradients and quadrupole couplings", "method": {"name": "r²SCAN+rVV10", "program": "dft", "known_error": "In our tests on 74 crystals, 83 quadrupole couplings of various elements lay typically 10% from the measured ones, and within 25% four times in five, though small ones can be far off."}, "notes": ["The gradients are for atoms at rest. Vzz is the tensor's principal value of largest size. A coupling is the size of eQVzz/h, for the isotope's tabulated quadrupole moment Q (Stone, IAEA, INDC(NDS)-0833, 2021).", "Spin–orbit coupling is left out, which can move the gradients at and beside In and Sb. In our tests it moved some heavy elements' by next to nothing, and Bi's in Bi₂Se₃ by over half.", "We haven't compared a gradient at Ra with measurement, so the known error doesn't cover it.", "The remaining notes are on the crystal's structure and ground state.", "Nearly all the compounds of Ra from which the hull is built are copies of like elements' compounds, so a missing competing phase is likelier than usual."], "caution": "Some of these results are doubtful; see the notes after them.", "structure": {"cell": {"a": 8.495, "b": 5.353, "c": 10.147}, "sites": [["Ra", "4c", 0.1305, 0.25, 0.1645], ["In", "4c", 0.4925, 0.25, 0.9317], ["Sb", "4c", 0.1601, 0.25, 0.8207]], "relaxed_in": "r²SCAN+rVV10", "starting_structure": "a guess, made by putting other elements into another crystal's structure, with its cell estimated from like compounds, by learned potentials and a fit to DFT's volumes"}, "values": {"sites": {"Ra": {"Vzz_1e21_V_per_m2": 14.7, "asymmetry": 0.11}, "In": {"Vzz_1e21_V_per_m2": 8.68, "asymmetry": 0.17, "isotope": "115In", "quadrupole_coupling_size_MHz": 162, "highest_NQR_line_MHz": 26.9}, "Sb": {"Vzz_1e21_V_per_m2": 28.3, "asymmetry": 0.32, "Vzz_axis": "at 15° to its shortest bond (to In)", "isotope": "121Sb", "quadrupole_coupling_size_MHz": 372, "highest_NQR_line_MHz": 109}}}, "ground_state": {"method": "r²SCAN+rVV10", "program": "dft", "energy_above_hull_meV_per_atom": 7, "magnetic_order": "none"}, "notes_on_the_results": {"notes": ["By Löwdin's projections, Sb's p orbital along the axis of Vzz holds 1.04 electrons, and the two across it 1.35 each on average. These counts move charge from anions to cations, so they compare only between sites with like neighbours, and to about 0.03 electron. In our tests such counts followed large changes of a gradient, but not always those of about 10%.", "At Ra and In, a coarser mesh of k-points may change the gradient by up to a quarter, or by 0.04 × 10²¹ V/m² where it is small."]}, "run_times": {"this_property": ["r²SCAN+rVV10 single point with electric field gradients, 2 runs (12 atoms): 9 s (200 k-points) and 13 s (420 k-points) on 16 vCPUs (AMD EPYC).", "r²SCAN+rVV10 single point (12 atoms, 200 k-points): 30 s on 16 vCPUs (Intel Xeon).", "Together these used 14 vCPU-minutes."]}}